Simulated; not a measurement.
{"formula": "NaOsO3", "space_group": "Pnma", "property": "the elastic constants, and the bulk, shear and Young's moduli, in a hybrid", "method": {"name": "small strains in a hybrid, starting from the crystal as relaxed in B3LYP", "program": "dft", "run_in": "B3LYP", "as_run": ["The DFT code strained the relaxed crystal in B3LYP. Its stresses aren't corrected for its coarse k-mesh, since we make no such correction for a magnetic insulator."], "in_general": "The crystal is strained slightly along each independent direction, in the hybrid that relaxed it and its own magnetic order. Each cell's atoms are relaxed on a coarse k-mesh, and r²SCAN's change of stress on a fine one corrects for that, except in a magnetic or correlated insulator, or where a strain nearly closes r²SCAN's gap. The moduli are Hill's means at 0 K. The DFT code relaxes the crystal and each strained cell's atoms, and gives the stresses. Our own scripts combine them and fit the constants."}, "notes": ["The DFT code strained the relaxed crystal in B3LYP. Its stresses aren't corrected for its coarse k-mesh, since we make no such correction for a magnetic insulator."], "values": {"bulk_modulus_in_GPa": 163, "shear_modulus_in_GPa": 99, "Young's_modulus_in_GPa": 248}, "structure": {"cell": {"a": 5.415, "b": 7.619, "c": 5.359}, "sites": [["Na", "4c", 0.0329, 0.25, 0.4927], ["Os", "4a", 0, 0, 0], ["O", "4c", 0.4862, 0.25, 0.5788], ["O", "8d", 0.2109, 0.5401, 0.7094]], "relaxed_in": "B3LYP", "starting_structure": "a calculated one from the Materials Project"}, "notes_on_the_results": {"notes": ["Elastic constants in GPa (atoms relaxed under strains of about 1%, x along a and y in the plane of a and b): C₁₁ = 288, C₁₂ = 76.9, C₁₃ = 137, C₂₂ = 364, C₂₃ = 56.8, C₃₃ = 275, C₄₄ = 76.1, C₅₅ = 150, C₆₆ = 79.2.", "A polycrystal, by Hill's mean: bulk modulus 163 GPa, shear modulus 99.3 GPa, Young's modulus 248 GPa, Poisson's ratio 0.25."]}, "run_times": {"this_calculation": ["B3LYP relaxation in a fixed cell for the elastic constants, 7 runs (20 atoms, 32 k-points, spin-polarised): from 66 s to 2.9 min (both of those: 4 steps) on 16 vCPUs, summing to 11 min."]}}